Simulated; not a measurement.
{"formula": "SrPt3P", "space_group": "Cmcm", "property": "orbital make-up of the electronic states", "method": {"name": "r²SCAN, with Löwdin's projections of the states", "program": "our DFT code", "known_error": "In our tests on 61 crystals, our DFT code and VASP agreed within 0.05 eV on a centre and 1 point on a share nine times in ten, but another choice of orbitals often changes a share by 10 to 60% of itself, and typically moves a centre by 0.1 eV, or by 0.3 for an early metal's d and 0.7 for a metal's p."}, "notes": ["Our DFT code projects the states on free atoms' orbitals, made orthogonal by Löwdin's method, and our own script averages over energy, so counts and shares are approximate.", "A shell's centre is the mean energy of the middle 80% of its filled states, over all its element's atoms, and its marks are the means around their 10% and 90% points. Its count includes its share of the bonds, so a formally empty shell has one too.", "Energies are from the Fermi level, and states are counted down to −12 eV, or −17 for P 3p. A shell may have gaps between its marks, so its centre is a mean and needn't be a level. Weight in a distant band can pull a mark far out, and the centre too.", "Densities of states are of both spins, and are converged to about 5%, except beside narrow peaks and in dips. Those at the Fermi level are averaged over about 0.1 eV, so beside a steep edge they take in its tail.", "The rest of the states lies in shells that aren't named, such as most elements' outer s, or in no orbital, as between the atoms. Most metals' empty p shells aren't projected on, so their neighbours' counts and shares take in part of that weight.", "The empty d shell of Sr is projected on for the shares, and not for the counts.", "The d shell of Sr is wide enough to take in part of the neighbours' states, so its weight at the Fermi level can be too high.", "These states are calculated without spin–orbit coupling, which would split Pt 5d."], "structure": {"cell": {"a": 5.721, "b": 10.698, "c": 6.012}, "sites": [["Sr", "4c", 0, 0.2471, 0.25], ["Pt", "4c", 0, 0.6837, 0.25], ["Pt", "8e", 0.2534, 0, 0], ["P", "4c", 0, 0.8932, 0.25]], "relaxed_in": "r²SCAN", "starting_structure": "a calculated one from the Alexandria database"}, "values": {"filled_shells": {"Pt 5d": {"electrons_per_atom": 9.0, "centre_eV": -3.62, "lower_mark_eV": -5.9, "upper_mark_eV": -1.7}, "P 3p": {"electrons_per_atom": 3.6, "centre_eV": -5.71, "lower_mark_eV": -7.5, "upper_mark_eV": -1.3}}, "states_at_the_fermi_level_per_eV_per_atom": 0.45, "mean_states_per_eV_per_atom_in_ranges_from_the_fermi_level": {"−1.5 to 0 eV": 0.37, "−0.3 to 0 eV": 0.42, "0 to 0.3 eV": 0.43, "0 to 1.5 eV": 0.45}, "shares_at_the_fermi_level_percent": {"Pt 5d": 47, "P 3p": 18, "Sr 4d": 14, "the rest": 21}, "states_at_the_fermi_level_per_eV_per_atom_of_its_element": {"Sr 4d": 0.32, "Pt 5d": 0.35, "P 3p": 0.42}}, "ground_state": {"method": "r²SCAN", "program": "our DFT code", "energy_above_hull_meV_per_atom": 33, "magnetic_order": "none"}, "notes_on_the_results": {"notes": ["Within 1.5 eV of the Fermi level the density of states, per eV and atom and averaged over about 0.1 eV, is highest (0.93) at the lower end of that range. Within 1.5 eV of the Fermi level it is lowest (0.20) at −0.65 eV.", "The remaining notes are on the crystal's structure and ground state.", "The crystal lies 33 meV per atom above another structure of this formula, one from our own calculations in space group P4/nmm."]}, "run_times": {"this_property": ["Our DFT code, r²SCAN single point with density of states, 2 runs (10 atoms, 294 k-points, 1,859-point k-mesh for the density of states): 27 to 30 s each on 16 vCPUs (Intel Xeon).", "Of these, the runs added for the analysis of the shells (methods run: r²SCAN) used 7.2 vCPU-minutes.", "Of these, the runs added for the analysis of the Fermi level (methods run: r²SCAN) used 8.0 vCPU-minutes.", "A calculation may also rest on runs that weren't added for it."]}}